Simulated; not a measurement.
{"formula": "CaAl2Ge2", "space_group": "P-3m1", "property": "phonon-limited electrical resistivity", "method": {"name": "An attempt at harmonic phonons and their coupling to the electrons by linear response in r²SCAN, without spin–orbit coupling, and then at the Boltzmann equation, whose result our own script scales to the converged plasma energy", "program": "dft"}, "notes": ["The DFT code relaxed the crystal again in r²SCAN, where its volume is the same. Linear response gave its harmonic phonons and their coupling to the electrons, on a mesh that stands for a supercell 13 Å wide. The electrons' smearing of 0.4 eV, with which the phonons were calculated, can hide a weak charge-density wave. For the sums over the Fermi surface, the phonons and their coupling were interpolated onto a much denser mesh."], "caution": "Some of these results are doubtful; see the notes after them.", "values": {"resistivity_300K_microohm_cm": null}, "structure": {"cell": {"a": 4.17, "c": 7.148}, "sites": [["Ca", "1a", 0, 0, 0], ["Al", "2d", "1/3", "2/3", 0.3722], ["Ge", "2d", "1/3", "2/3", 0.7386]], "relaxed_in": "r²SCAN", "starting_structure": "a measured one from the Crystallography Open Database"}, "ground_state": {"method": "r²SCAN", "program": "dft", "energy_above_hull_meV_per_atom": 0, "magnetic_order": "none"}, "notes_on_the_results": {"notes": ["No value is given. It is a semimetal or a poor metal, with a plasma energy of 0.9 eV in r²SCAN, whose few carriers depend too much on the functional and the mesh.", "The run's numbers follow all the same. They may be far off.", "By the Boltzmann equation, phonons give a perfect crystal 138 μΩ cm at 300 K, as the inverse of its mean conductivity. It is 107 in the plane of a and b, and 328 along c.", "Carriers, in r²SCAN: a plasma energy of 0.85 eV, 0.06 states per eV per atom at the Fermi level, and a root mean square speed of 0.33 × 10⁶ m/s. The plasma energy is a root mean square over directions. It is 0.979 in the plane of a and b, and 0.525 along c.", "Scattering: λ = 0.10, and λ_tr = 0.10 with each collision counted by how much it turns the current. Half of λ_tr comes from phonons under 14.2 meV. The lifetime, by Drude's formula, is 48.7 fs.", "In μΩ cm, the resistivity is 1207 λ_tr over the square of the plasma energy in eV, times 0.95 for how fully 300 K excites the phonons, and times 0.88 for the rest: the current favours the states that scatter least, and the bands change within kT of the Fermi level. With only the temperature and the phonons' excitation changed, as in Ziman's formula, it rises by 0.369% per K at 300 K, and falls to 22 μΩ cm at 77 K, where that formula errs high. Half of the resistivity at 77 K comes from phonons under 13.1 meV.", "The mean free path, weighted by the current, is 22.8 nm. A square wire 8 nm wide along a, the best of three directions at right angles, would have 305 μΩ cm, if its walls scatter every electron diffusely. Wires in other directions may differ: in our two tests on cubic metals, they gave up to 7% more in NiAl, and about twice as much in ReO₃.", "By Drude's formula, the resistivity is scaled from the plasma energy on the Fermi surface's mesh to the converged one. The mean free path isn't scaled, and its change with the mesh isn't given. With an eighth of the points on the mesh for the Fermi surface, the resistivity comes out 6% higher, and changes by up to 18% along single directions, and the wire's differs by 14%. The density of states on the mesh for the Fermi surface is 9% below the converged one, so λ is probably about as much too low. The figure that is given for the states at the Fermi level is the converged one, and not the mesh's. The phonons' own mesh wasn't refined. At q = (0.5, 0, 0) and q = (0.5, 0, 0.5) in the reciprocal axes of the cell that is given, where a distortion would double the primitive cell, the phonons are merely interpolated, so an instability there could be missed.", "The remaining notes are on the crystal's structure and ground state.", "The ground state's bands, in r²SCAN, touch or overlap only slightly, and that functional can close a real gap."], "on_the_method": {"known_error": "In our tests it gave 0.35 to 1.6 times the measured resistivities of 37 compounds, and typically 0.85 times. Those runs had passed the checks that this one failed."}}, "run_times": {"this_property": ["r²SCAN single point, 2 runs (5 atoms): 4 s (144 k-points) and 9 s (972 k-points) on 4 vCPUs (AMD EPYC).", "r²SCAN relaxation (5 atoms, 450 k-points, 2 steps): 11 s on 4 vCPUs (AMD EPYC).", "r²SCAN DFPT electron–phonon coupling with its ground state, Boltzmann resistivity and Eliashberg equations (5 atoms, 486 k-points, 18-point q-mesh, 9,216-point fine k- and q-mesh): 16 min on 60 vCPUs (Intel Xeon).", "Together these used 16 vCPU-hours."]}}